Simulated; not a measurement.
{"formula": "CaCrO3", "space_group": "C2/c", "property": "magnetic ordering temperature, exchange couplings and magnons", "method": {"name": "r²SCAN linear response, with a classical Monte Carlo", "program": "The DFT code and UppASD 6.0.2"}, "notes": ["The spins are turned slightly, with all the electrons free to relax, and the energy is mapped on E = −Σ J e·e over pairs of unit vectors, so a positive J favours parallel spins.", "The magnons are from linear spin-wave theory without anisotropy.", "The response leaves out the U with which the crystal was relaxed.", "The Curie–Weiss temperature is much rougher than an ordering temperature, and can have the wrong sign where couplings compete.", "A coupling's neighbours are the number of such pairs that an atom of its first site has, on average.", "With the same couplings, quantum spins S would have mean-field and Curie–Weiss temperatures (S + 1)/S times as large as these classical ones.", "The remaining notes are on the crystal's structure and ground state.", "r²SCAN+U can choose the wrong magnetic order, or give one to a crystal that really has none.", "With a U, an order of the d orbitals can distort a crystal far more than it really does."], "caution": "Some of these results are doubtful; see the notes after them.", "structure": {"cell": {"a": 9.036, "b": 5.354, "c": 5.335, "beta": 125.67}, "sites": [["Ca", "4e", 0, 0.2414, 0.25], ["Cr", "4c", 0.25, 0.25, 0], ["O", "4e", 0, 0.6779, 0.25], ["O", "8f", 0.2105, 0.0032, 0.6979]], "relaxed_in": "r²SCAN+U (U = 1 eV on Cr)", "starting_structure": "a calculated one from the Open Quantum Materials Database"}, "values": {"neel_temperature_K": 181, "mean_field_temperature_K": 231, "curie_weiss_temperature_K": -156, "model_keeps_the_order": true, "magnon_bandwidth_meV": 75, "fastest_magnon_speed_km_per_s": 27, "slowest_magnon_speed_km_per_s": 20, "mean_spins_with_what_they_induce_μB": {"Cr": 1.9}, "chief_couplings": [{"pair": "Cr–Cr", "distance_Å": 3.67, "neighbours": 2, "spins": "parallel", "J_meV": 4.66}, {"pair": "Cr–Cr", "distance_Å": 3.78, "neighbours": 4, "spins": "opposed", "J_meV": -6.8}, {"pair": "Cr–Cr", "distance_Å": 5.25, "neighbours": 2, "spins": "opposed", "J_meV": -6.25}, {"pair": "Cr–Cr", "distance_Å": 5.25, "neighbours": 2, "spins": "opposed", "J_meV": 0.59}, {"pair": "Cr–Cr", "distance_Å": 5.29, "neighbours": 2, "spins": "opposed", "J_meV": -6.13}, {"pair": "Cr–Cr", "distance_Å": 5.29, "neighbours": 2, "spins": "opposed", "J_meV": 0.56}, {"pair": "Cr–Cr", "distance_Å": 5.34, "neighbours": 2, "spins": "parallel", "J_meV": -0.67}, {"pair": "Cr–Cr", "distance_Å": 7.34, "neighbours": 2, "spins": "parallel", "J_meV": 0.97}]}, "measured": ["Measured on CaCrO3 (orthorhombic perovskite): Néel temperature 90 K (parasitic ferromagnetism below this temperature).", "Measured on CaCrO3 (orthorhombic perovskite, Pnma): Néel temperature 90 K (approximate).", "Measured on CaCrO3 (phase not stated): Néel temperature 90 K."], "ground_state": {"method": "r²SCAN+U", "program": "dft", "energy_above_hull_meV_per_atom": 56, "magnetic_order": "antiferromagnetic"}, "notes_on_the_results": {"notes": ["In this calculation it is an insulator, with a gap of 0.24 eV. That is judged on a k-mesh, between whose points so narrow a gap may close.", "All of one atom's couplings add up to: Cr +59.8 meV. In such a sum each counts as positive where it favours this order. The model fades them out between 7 and 14 Å, and each sum is of the faded ones, though the chief couplings are given whole. In the model, parallel spins lie 50 meV per spin above this order, with the structure held.", "In the model this order is stable against every small turn, so no spiral, canting or other order lies lower.", "The response is on a k-mesh of 140 points, with a smearing of 0.05 eV.", "For Cr, Mn, Fe and Ni, r²SCAN's couplings are usually too strong (judging by Alaei et al., arXiv:2504.15764). Classical spins order too low, which partly hides that in the temperature.", "The remaining notes are on the crystal's structure and ground state.", "The crystal's relaxation began in space group R-3c with 10 atoms in the primitive cell, and didn't keep that symmetry.", "Another structure of this formula, one from the Materials Project in space group Pnma, lies 11 meV per atom below the crystal.", "In our tests on oxides of tetravalent or pentavalent Cr, so narrow a gap in r²SCAN with a U was typically a quarter of HSE06's. So it may be several times too narrow, though the only one that we could set against measurement was too wide."]}, "run_times": {"this_property": ["r²SCAN single point (20 atoms, 72 k-points, spin-polarised, light settings): 12 s on 16 vCPUs (Intel Xeon).", "r²SCAN single point with exchange couplings (20 atoms, 140 k-points, spin-polarised): 7.1 min on 16 vCPUs (Intel Xeon).", "UppASD, classical Heisenberg Monte Carlo temperature scan with the model's ground state and spin waves (4 spins and 444 couplings per cell, supercells of some thousands of spins): 3.0 min on 2 vCPUs (AMD EPYC).", "Together these used 2.0 vCPU-hours."]}}